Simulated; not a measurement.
{"formula": "YBeF5", "space_group": "C2/c", "property": "relaxed structure and formation energy", "method": {"name": "r²SCAN", "program": "dft", "known_error": "On oxides and halides in our tests, it missed measured formation enthalpies by 0.07 eV per atom and volumes by 1% on average. Its competing phases and elements may have used any of our builds. Put on one zero, their energies agreed within 0.13 meV per atom in nine of ten, but about one magnetic run in fifty ended in another state."}, "notes": ["The hull is built from a list of measured and predicted phases of these elements, in the same method. Most of those were relaxed by a learned potential and then loosely by DFT, which in a few left the potential's cell as it was.", "In our tests the cohesive energies of 22 transition metals missed by 0.4 eV per atom on average, and a compound carries its elements' errors in proportion.", "A label such as F1 counts that element's sites, in the structure's order.", "The formation energy is relative to hcp Y (ferromagnetic in r²SCAN, unlike the real metal; the moments lower that metal by about 40 meV per Y atom), hcp Be and F₂ molecules.", "Our list of phases has no other structure of this formula, so none was compared.", "The gap of a halide in r²SCAN is typically 25 to 35% too narrow, by our tests."], "values": {"formation_energy_eV_per_atom": -3.994, "energy_above_hull_meV_per_atom": 71, "cohesive_energy_eV_per_atom": 5.75, "band_gap_eV": 8.45, "gap_is_direct": false, "least_direct_gap_eV": 8.49, "density_g_per_cm3": 2.99, "volume_Å3_per_atom": 15.32, "magnetic_order": "none", "dimensions_of_bonding": 3, "is_polar": false, "nearest_neighbours_Å": {"Be–F": 1.54, "Y–F": 2.17}, "neighbours": {"Y": "6 F (2 at 2.17 and 4 at 2.18 Å) [YF₆ octahedron, angles 85 to 95°]", "Be": "4 F (2 at 1.54 and 2 at 1.56 Å) [BeF₄ tetrahedron]", "F1": "2 Y at 2.17 Å (146° apart)", "F2": "1 Be at 1.54 Å and 1 Y at 2.18 Å", "F3": "1 Be at 1.56 Å and 1 Y at 2.18 Å"}, "shortest_distances_of_other_pairs_Å": {"Y–Be": 3.55}, "lowest_mixture_of_other_formulas": [{"formula": "YF3", "space_group": "Pnma", "share_of_atoms": 0.571, "formation_energy_eV_per_atom": -4.486, "structure_is_from": "the Materials Project"}, {"formula": "BeF2", "space_group": "P3_121", "share_of_atoms": 0.429, "formation_energy_eV_per_atom": -3.503, "structure_is_from": "the Materials Project"}], "energy_above_that_mixture_meV_per_atom": 71}, "structure": {"cell": {"a": 8.119, "b": 7.472, "c": 8.012, "beta": 118.07}, "sites": [["Y", "4c", 0.25, 0.25, 0], ["Be", "4e", 0, 0.1434, 0.25], ["F", "4e", 0, 0.665, 0.25], ["F", "8f", 0.0993, 0.2579, 0.1643], ["F", "8f", 0.146, 0.0204, 0.4074]], "relaxed_in": "r²SCAN", "before_relaxation": {"source": "a calculated one from the Alexandria database", "space_group": "C2/c", "cell": {"a": 8.118, "b": 7.844, "c": 8.16, "beta": 118.08}, "sites": [["Y", "4c", 0.25, 0.25, 0], ["Be", "4e", 0, 0.1276, 0.25], ["F", "4e", 0, 0.6666, 0.25], ["F", "8f", 0.0888, 0.2388, 0.1538], ["F", "8f", 0.1551, 0.0103, 0.3995]]}}, "notes_on_the_results": {"notes": ["DFT reaches this structure both by itself and after a learned potential has taken the relaxation's first steps. No distortion of lower symmetry was looked for, except any that an order of spins or orbitals brings, so the crystal may be unstable against one.", "Through its 6 F, Y shares corners with 2 Y (Y–F–Y 146°) and 4 Be. Through its 4 F, Be shares corners with 4 Y.", "No moments survive from a start with parallel spins.", "The band gap is indirect, from the zone-boundary point k = (0.5, 0.5, −0.5) to Γ. The least direct gap lies at Γ. Here k is in the reciprocal axes of the conventional cell."]}, "run_times": {"relaxation_and_ground_state": ["The learned potential PET-MAD, first guess at the structure, which DFT may not use (14 atoms): 10 s on 4 vCPUs (AMD EPYC).", "r²SCAN single point, 3 runs (14 atoms): from 13 s (45 k-points, spin-polarised) to 29 s (180 k-points) on 4 vCPUs (Intel Xeon), summing to 56 s.", "r²SCAN relaxation, 2 runs (14 atoms, 45 k-points): 7 s (6 steps) and 7 s (7 steps) on 16 vCPUs (Intel Xeon).", "r²SCAN relaxation (14 atoms, 32 k-points, 4 steps): 11 s on 4 vCPUs (Intel Xeon).", "r²SCAN single point with band energies (14 atoms, 45 k-points, bands at 89 k-points): 18 s on 16 vCPUs (Intel Xeon).", "r²SCAN single point with band energies, 2 runs (14 atoms, 45 k-points): 10 s (bands at 15 k-points) and 18 s (bands at 38 k-points) on 4 vCPUs (Intel Xeon).", "Together these used 16 vCPU-minutes."]}}